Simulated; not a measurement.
{"formula": "Sr3As2O", "space_group": "Pbam", "property": "refractive index and optical absorption", "method": {"name": "r²SCAN+rVV10 by independent particles, moved to HSE06's gap, without excitons, local fields, phonons or spin–orbit coupling", "program": "dft", "known_error": "In our tests on 54 crystals with direct gaps over 1.2 eV, it missed the refractive index measured below the gap by 3% on average, while Abbe numbers were about a quarter too high, and absorption near the edge was often only half the measured."}, "notes": ["Local fields, which are strong in a molecule or a molecular ion, would lower the index most along its bonds, and can halve the birefringence.", "The onsets share the error of HSE06's gap. In our tests on 150 semiconductors to which it gave 1 to 4 eV, HSE06 missed the measured gap by 0.3 eV on average, and was up to about 1 eV too narrow in ionic ones.", "Coordinates of k are in the reciprocal axes of the conventional cell."], "caution": "The crystal's structure or ground state is in some doubt; see the notes after the results.", "values": {"refractive_index_at_long_wavelengths": 2.62, "electronic_permittivity": 6.87, "refractive_index_at_589_nm": 2.97, "refractive_index_at_589_nm_by_polarisation": {"along a": 3.08, "along b": 3.06, "along c": 2.76}, "birefringence_at_long_wavelengths": 0.193, "birefringence_at_589_nm": 0.319, "abbe_number": null, "onset_of_direct_absorption_at_1_per_μm_eV": 1.75, "onset_above_band_gap_eV": 0.4, "onset_of_direct_absorption_at_10_per_μm_eV": 3.2, "direct_absorption_at_589_nm_per_μm": 8.1, "efficiency_of_an_ideal_solar_cell_0.5_μm_thick_by_direct_absorption_percent": 21.4}, "structure": {"cell": {"a": 11.026, "b": 11.139, "c": 4.761}, "sites": [["Sr", "4g", 0.0162, 0.1781, 0], ["Sr", "4g", 0.1812, 0.5078, 0], ["Sr", "4h", 0.2452, 0.7425, 0.5], ["As", "4h", 0.0095, 0.3889, 0.5], ["As", "4h", 0.1112, 0.984, 0.5], ["O", "4g", 0.2366, 0.2137, 0]], "relaxed_in": "r²SCAN+rVV10", "starting_structure": "a guess, made by putting other elements into a known structure and scaling its cell"}, "ground_state": {"method": "r²SCAN+rVV10", "program": "dft", "energy_above_hull_meV_per_atom": 31, "magnetic_order": "none"}, "notes_on_the_results": {"notes": ["Every transition is moved up by 0.37 eV, which makes the least direct gap 1.53 eV, as in HSE06. The band gap in HSE06 is 1.34 eV, and without phonons nothing is absorbed between the two.", "The transition across r²SCAN+rVV10's least direct gap, at a point near k = (0, 0.46, 0), is weak: its Kane energy 2|p|²/m is 0.04 eV, as a mean over polarisations (0.00 along a, 0.00 along b and 0.12 along c). Several states lie at each end, and the Kane energy is summed over those at one end. The first transition at that point whose mean Kane energy is 1 eV or more lies 1.72 eV higher.", "Some polarisation reaches 1 per μm at 1.67 eV, and at 1.77 eV all of them do, a spread of 0.09 eV. By axis, it is first reached at 1.74 eV along a, 1.77 eV along b and 1.67 eV along c.", "Up to 9 eV, the mean ε₂, smoothed by 0.1 eV, has peaks of 2.0 at 2.2 eV and 11 at 4.3 eV.", "Light of 589 nm lies above the direct gap, so the index there is the real part of a complex one, which we haven't tested and which can change fast with the wavelength. The mean index doesn't rise from 656 nm to 486, where it is 2.95 and 2.87, so it has no Abbe number.", "Sunlight (AM1.5G) offers 35.0 mA/cm² above the band gap of 1.34 eV, of which a film 500 nm thick on a mirror, with no reflection at its front, absorbs 22.5 by direct transitions. With only the radiative loss of a perfect absorber with that gap, a film's efficiency would be 21.4%.", "The remaining notes are on the crystal's structure and ground state.", "At its size, the gap in r²SCAN+rVV10 is typically 20 to 40% too narrow, by our tests, and can be under half the real one."]}, "run_times": {"this_property": ["HSE06 single point with band energies (24 atoms, 32 k-points, bands at 2 k-points): 43 s on 32 vCPUs (AMD EPYC).", "r²SCAN+rVV10 single point with independent-particle optics (24 atoms, 32 k-points, 299 bands, k·p interpolation between the k-points): 3.5 min on 4 vCPUs (AMD EPYC).", "r²SCAN+rVV10 single point with independent-particle optics (24 atoms, 32 k-points, 1 k-point for the optics, 96 empty bands): 75 s on 4 vCPUs (AMD EPYC).", "Together these used 42 vCPU-minutes."]}}